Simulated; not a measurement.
{"formula": "YCuOSe", "space_group": "P4/nmm", "property": "elastic stiffness", "method": {"name": "r²SCAN, from the stresses under strains of about 1% with the atoms relaxed, at 0 K", "program": "dft", "known_error": "In our tests of r²SCAN on semiconductors and insulators without moments, the bulk modulus was typically 6% from the measured one (167 crystals), and the shear modulus 4%, mostly too high (57)."}, "notes": ["The constants are the independent ones, in Voigt's notation, with x along a and y in the plane of a and b.", "The first three moduli are a polycrystal's, as Hill's means of Reuss's and Voigt's bounds, and they give the sound speeds and the Debye temperature. The hydrostatic bulk modulus is a single crystal's, in the limit of zero pressure. The minimum conductivity is Cahill's estimate of what vibrations alone would carry in the same solid fully disordered, at high temperature, and isn't the crystal's.", "An elastically stable crystal can still have unstable vibrations.", "The remaining notes are on the crystal's structure and ground state.", "r²SCAN puts Cu's and Ag's filled d levels too high, so such a compound's gap is typically 0.6 to 1.1 eV too narrow, and can close."], "structure": {"origin_choice": 2, "cell": {"a": 3.871, "c": 8.739}, "sites": [["Y", "2c", 0.25, 0.25, 0.3723], ["Cu", "2a", 0.75, 0.25, 0], ["O", "2b", 0.75, 0.25, 0.5], ["Se", "2c", 0.25, 0.25, 0.8185]], "relaxed_in": "r²SCAN", "starting_structure": "a calculated one from the Materials Cloud three-dimensional crystals database, as copied in the data set Massive Atomic Diversity"}, "values": {"bulk_modulus_GPa": 91.0, "shear_modulus_GPa": 39.3, "young_modulus_GPa": 103, "poisson_ratio": 0.31, "elastically_stable": true, "elastic_constants_GPa": {"C11": 191, "C12": 52.2, "C13": 58.9, "C33": 116, "C44": 26.3, "C66": 49.2}, "density_g_per_cm3": 6.27, "hydrostatic_bulk_modulus_GPa": 88.8, "bulk_modulus_bounds_GPa": [88.8, 93.1], "shear_modulus_bounds_GPa": [36.5, 42.2], "universal_anisotropy_index": 0.83, "bulk_over_shear_modulus": 2.31, "young_moduli_along_x_y_z_GPa": [158, 158, 87.5], "linear_compressibilities_along_x_y_z_per_TPa": [2.69, 2.69, 5.89], "longitudinal_sound_speed_km_per_s": 4.78, "transverse_sound_speed_km_per_s": 2.5, "mean_sound_speed_km_per_s": 2.8, "debye_temperature_K": 328, "minimum_lattice_thermal_conductivity_W_per_m_K": 0.84}, "ground_state": {"method": "r²SCAN", "program": "dft", "energy_above_hull_meV_per_atom": 13, "magnetic_order": "none"}, "run_times": {"this_property": ["r²SCAN relaxation in a fixed cell for the elastic constants, 5 runs (8 atoms, 128 k-points): from 27 s (3 steps) to 2.3 min (6 steps) on 4 vCPUs (Intel Xeon), summing to 6.5 min."]}}